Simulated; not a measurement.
{"formula": "Na2Cu2ZrSe4", "space_group": "C2/m", "property": "electric field gradients and quadrupole couplings", "method": {"name": "r²SCAN", "program": "dft", "known_error": "In our tests on 74 crystals, 83 quadrupole couplings of various elements lay typically 10% from the measured ones, and within 25% four times in five, though small ones can be far off."}, "notes": ["The gradients are for atoms at rest. Vzz is the tensor's principal value of largest size. A coupling is the size of eQVzz/h, for the isotope's tabulated quadrupole moment Q (Stone, IAEA, INDC(NDS)-0833, 2021). A site's number counts its element's sites in the structure's order.", "The remaining notes are on the crystal's structure and ground state.", "r²SCAN puts Cu's and Ag's filled d levels too high, so such a compound's gap is typically 0.6 to 1.1 eV too narrow, and can close."], "caution": "Some of these results are doubtful; see the notes after them.", "structure": {"cell": {"a": 14.226, "b": 3.876, "c": 7.382, "beta": 112.21}, "sites": [["Na", "4i", 0.1369, 0, 0.5651], ["Cu", "4i", 0.3168, 0, 0.0091], ["Zr", "2a", 0, 0, 0], ["Se", "4i", 0.2048, 0, 0.2066], ["Se", "4i", 0.4881, 0, 0.2492]], "relaxed_in": "r²SCAN", "starting_structure": "a calculated one, made by putting other elements into a structure from the Materials Project or the Crystallography Open Database and relaxing it with the learned potential PET-OMat"}, "values": {"sites": {"Na": {"Vzz_1e21_V_per_m2": 0.35, "asymmetry": 0.93, "isotope": "23Na", "quadrupole_coupling_size_MHz": 0.868, "highest_NQR_line_MHz": 0.493}, "Cu": {"Vzz_1e21_V_per_m2": 1.56, "asymmetry": 0.43, "Vzz_axis": "at 31° to its shortest bond (to Se)", "isotope": "63Cu", "quadrupole_coupling_size_MHz": 8.29, "highest_NQR_line_MHz": 4.27}, "Zr": {"Vzz_1e21_V_per_m2": -3.26, "asymmetry": 0.62, "isotope": "91Zr", "quadrupole_coupling_size_MHz": 13.9, "highest_NQR_line_MHz": 3.91}, "Se1": {"Vzz_1e21_V_per_m2": 7.7, "asymmetry": 0.6}, "Se2": {"Vzz_1e21_V_per_m2": -3.97, "asymmetry": 0.88}}}, "ground_state": {"method": "r²SCAN", "program": "dft", "energy_above_hull_meV_per_atom": 9, "magnetic_order": "none"}, "notes_on_the_results": {"notes": ["By Löwdin's projections, Cu's d orbitals hold 9.80 electrons, and dxy + dx²−y² − (dxz + dyz)/2 − dz² is +0.02, with z along the axis of Vzz. These counts move charge from anions to cations, so they compare only between sites with like neighbours, and to about 0.03 electron. A positive imbalance makes Vzz more positive, but uneven p orbitals, which aren't counted, often outweigh it.", "At Na, Zr, Se1 and Se2, a coarser mesh of k-points may change the gradient by up to a quarter, or by 0.04 × 10²¹ V/m² where it is small.", "Where the asymmetry is near 1, Vzz's sign and axis say little."]}, "run_times": {"this_property": ["r²SCAN single point with electric field gradients, 2 runs (9 atoms): 41 s (1,125 k-points) and 1.8 min (2,400 k-points) on 16 vCPUs (Intel Xeon).", "r²SCAN single point (9 atoms, 525 k-points): 11 s on 16 vCPUs (AMD EPYC).", "Together these used 42 vCPU-minutes."]}}